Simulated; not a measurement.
{"formula": "Cd4Al6O12Te", "space_group": "I-43m", "property": "surface energy and band edges", "of": {"face": "(1 0 0)", "termination": "half a plane of Al, with 2 Cd at 0.63 Å beneath it as cut"}, "method": {"name": "r²SCAN on a slab, with HSE06 for the band edges that are marked so", "program": "dft", "known_error": "In our tests on ten faces, ionisation energies were on average 0.4 eV off in HSE06 and 0.8 in r²SCAN, and up to 1.1 and 1.7 too low (MgO), and seven faces' affinities 0.3 and 0.4 eV off on average, and up to 0.9 and 1.2; the surface energy is untested."}, "notes": ["The cut parts groups that share a corner in the crystal, and leaves the bridging O on only one of them. Such a face may bond again in a way that wasn't found, and lie much lower.", "The band edges are the crystal's own, and leave out the face's states in the gap.", "The cut leaves half of one plane on each side, and a face that ends in a whole plane can have very different values.", "The cut breaks 5.0 Al–O (1.76 Å) and 5.0 Cd–O (2.21 Å) bonds per nm², for the two new faces together.", "The slab is bare and stoichiometric. A learned potential (PET-OMat) chose its cut and starting positions, from which r²SCAN relaxed it, with its middle held. A reconstruction may have been missed.", "The remaining notes are on the crystal's structure and ground state.", "The gap in r²SCAN is typically 20 to 30% too narrow, by our tests.", "With spin–orbit coupling a gap in r²SCAN is usually too narrow, so it needn't be nearer the real one than the gap without."], "caution": "Some of these results are doubtful; see the notes after them.", "values": {"surface_energy_J_per_m2": 1.64, "ionisation_energy_eV": 7.78, "electron_affinity_eV": 4.65, "ionisation_energy_hse06_eV": 8.25, "electron_affinity_hse06_eV": 4.38, "gap_at_face_eV": 1.37, "filled_surface_states_above_valence_top_eV": 1.75, "tensile_surface_stress_averaged_over_directions_N_per_m": -2.2, "outer_atoms_move_out_from_slab_middle_A": {"Al": -1.94}}, "structure": {"cell": {"a": 8.977}, "sites": [["Cd", "8c", 0.1799, 0.1799, 0.1799], ["Al", "12d", 0.25, 0.5, 0], ["O", "24g", 0.1436, 0.1436, 0.4207], ["Te", "2a", 0, 0, 0]], "relaxed_in": "r²SCAN", "starting_structure": "a calculated one from the Materials Project", "slab": {"atoms": 115, "thickness_A": 22.4, "surface_cell": {"a": 8.98, "b": 8.98, "gamma": 90.0}}}, "ground_state": {"method": "r²SCAN", "program": "dft", "energy_above_hull_meV_per_atom": 0, "magnetic_order": "none"}, "notes_on_the_results": {"notes": ["Relaxing forms new Al–O bonds of 1.86 Å in place of severed ones.", "It moves Al atoms by up to 1.9 Å, so the values are of a face that has rearranged, and may no longer end as it was cut.", "The values leave out spin–orbit coupling, which takes the crystal's gap from 3.13 to 3.01 eV, and can move both band edges.", "Another cut of this face, which the learned potential puts about as low or lower, wasn't calculated to the end or failed a check."]}, "run_times": {"this_property": ["The learned potential PET-OMat, first guess at the structure, which DFT may not use (23 atoms): 11 s on 4 vCPUs (AMD EPYC).", "The learned potential PET-OMat, screening and relaxations of candidate slabs, 6 runs: from 81 s (at most 128 atoms, 1 face) to 8.8 min (at most 200 atoms, 1 face) on 16 vCPUs (AMD EPYC), summing to 24 min.", "r²SCAN single point, 19 runs: from 16 s (23 atoms, 66 k-points) to 9.3 min (184 atoms, 21 k-points, cell with vacuum) on 16 vCPUs (AMD EPYC), summing to 49 min.", "r²SCAN single point, 2 runs (23 atoms): 15 s (40 k-points) and 18 s (36 k-points) on 4 vCPUs (AMD EPYC).", "r²SCAN single point, 3 runs (23 atoms): from 13 s (54 k-points) to 2.5 min (539 k-points) on 4 vCPUs (Intel Xeon), summing to 3.4 min.", "r²SCAN single point, 4 runs: from 23 s (69 atoms, 9 k-points, cell with vacuum) to 5.7 min (115 atoms, 21 k-points, cell with vacuum) on 16 vCPUs (AMD EPYC), summing to 11 min.", "r²SCAN relaxation in a fixed cell, 2 runs (115 atoms, cell with vacuum): 90 s (3 k-points, 7 steps) and 6.4 min (10 k-points, 5 steps) on 16 vCPUs (AMD EPYC).", "r²SCAN relaxation in a fixed cell (69 atoms, 4 k-points, cell with vacuum, 14 steps): 2.5 min on 4 vCPUs (AMD EPYC 9R45).", "r²SCAN relaxation in a fixed cell, 2 runs (cell with vacuum): 50 s (115 atoms, 4 k-points, 7 steps) and 17 min (184 atoms, 10 k-points, 9 steps) on 16 vCPUs (AMD EPYC).", "HSE06 single point with band energies (23 atoms, 3×3×3 k-mesh, bands at 1 k-point): 53 s on 16 vCPUs (Intel Xeon).", "r²SCAN single point with band energies (23 atoms, 3×3×3 k-mesh, bands at 1 k-point): 11 s on 4 vCPUs (AMD EPYC).", "r²SCAN single point with band energies (115 atoms, 9 k-points, bands at 16 k-points, cell with vacuum): 1.8 min on 16 vCPUs (AMD EPYC).", "HSE06 single point, 2 runs (cell with vacuum): 1.9 min (69 atoms, 4 k-points) and 16 min (115 atoms, 6 k-points) on 16 vCPUs (AMD EPYC).", "Together these used 35 vCPU-hours.", "These runs were for 7 cuts of its faces together."]}}